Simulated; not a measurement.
{"formula": "Ba2PtCu", "space_group": "P2_1/m", "property": "electric field gradients and quadrupole couplings", "method": {"name": "r²SCAN", "program": "dft", "known_error": "These runs use's own PAW data, which differ from the ground state's."}, "notes": ["The gradients are for atoms at rest. Vzz is the tensor's principal value of largest size. A coupling is the size of eQVzz/h, for the isotope's tabulated quadrupole moment Q (Stone, IAEA, INDC(NDS)-0833, 2021). A site's number counts its element's sites in the structure's order.", "Spin–orbit coupling is left out, which can move the gradients at and beside Pt. In our tests it moved some heavy elements' by next to nothing, and Bi's in Bi₂Se₃ by over half.", "We haven't compared a gradient at Pt with measurement, so the known error doesn't cover it."], "caution": "Some of these results are doubtful; see the notes after them.", "structure": {"cell": {"a": 6.426, "b": 4.538, "c": 9.043, "beta": 110.83}, "sites": [["Ba", "2e", 0.1989, 0.25, 0.4267], ["Ba", "2e", 0.7155, 0.25, 0.9341], ["Pt", "2e", 0.1653, 0.25, 0.7787], ["Cu", "2e", 0.6659, 0.25, 0.2765]], "relaxed_in": "r²SCAN", "starting_structure": "a guess, made by putting other elements into a known structure and scaling its cell"}, "values": {"sites": {"Ba1": {"Vzz_1e21_V_per_m2": -5.73, "asymmetry": 0.37, "isotope": "137Ba", "quadrupole_coupling_size_MHz": 32.7, "highest_NQR_line_MHz": 16.7}, "Ba2": {"Vzz_1e21_V_per_m2": -4.01, "asymmetry": 0.23, "isotope": "137Ba", "quadrupole_coupling_size_MHz": 22.9, "highest_NQR_line_MHz": 11.5}, "Pt": {"Vzz_1e21_V_per_m2": 16.5, "asymmetry": 0.53, "Vzz_axis": "at 90° to its shortest bond (to Cu)"}, "Cu": {"Vzz_1e21_V_per_m2": 5.26, "asymmetry": 0.74, "isotope": "63Cu", "quadrupole_coupling_size_MHz": 28.0, "highest_NQR_line_MHz": 15.2}}}, "ground_state": {"method": "r²SCAN", "program": "dft", "energy_above_hull_meV_per_atom": 68, "magnetic_order": "none"}, "notes_on_the_results": {"notes": ["By Löwdin's projections in the DFT code, Pt's d orbitals hold 9.22 electrons, and dxy + dx²−y² − (dxz + dyz)/2 − dz² is 0.00, with z along the axis of Vzz. These counts move charge from anions to cations, so they compare only between sites with like neighbours, and to about 0.03 electron. A positive imbalance makes Vzz more positive, but uneven p orbitals, which aren't counted, often outweigh it.", "The gradient at Pt is what is left of large parts that cancel.", "At Ba1, Ba2 and Cu, a coarser mesh of k-points may change the gradient by up to a quarter, or by 0.04 × 10²¹ V/m² where it is small.", "The remaining notes are on the crystal's structure and ground state.", "Another structure of this formula, one from Alexandria in space group R3m, lies 19 meV per atom below the crystal."]}, "run_times": {"this_property": ["r²SCAN single point with electric field gradients (8 atoms, 1,584 k-points): 89 s on 16 vCPUs (Intel Xeon).", "r²SCAN single point with electric field gradients on a coarser k-mesh as a check (8 atoms, 756 k-points): 3.3 min on 4 vCPUs (Intel Xeon).", "r²SCAN single point (8 atoms, 336 k-points): 8 s on 16 vCPUs (AMD EPYC).", "Together these used 39 vCPU-minutes."]}}